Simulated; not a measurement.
{"formula": "BN", "space_group": "F-43m", "property": "Seebeck coefficient against doping and temperature", "of": {"carriers": "holes"}, "method": {"name": "Boltzmann equation at a constant relaxation time, on HSE06's bands with spin–orbit coupling, as our own script fitted them to its levels and r²SCAN's", "program": "The DFT code and BoltzTraP2 26.3.1", "known_error": "In our only tests with gaps over 1 eV in r²SCAN, on three oxides and TiCoSb, whose gaps reach 2.2 eV, it fell short of all 14 measured coefficients, typically by a third."}, "notes": ["BoltzTraP2 interpolated the bands from 261 k-points that symmetry leaves distinct, and misses further points near the edges by about 2 meV.", "Each mass is that of one parabolic band with as many holes and the same conductivity or Seebeck coefficient.", "While one sign of carrier conducts, the coefficient depends on how the relaxation time changes with energy, and not on its length. The second set of values has scattering in proportion to the density of states, which in doped crystals missed measurements by more, nearly always falling short, and sometimes had the wrong sign.", "Doping only moves the Fermi level in the static crystal's bands, which is crude at 10²¹ per cm³. Phonon drag and polarons are left out, and whether the crystal can be so doped or so heated isn't calculated.", "The remaining notes are on the crystal's structure and ground state.", "The measured crystal that matches it was made under high pressure, and may be only metastable at normal pressure.", "A real form can lie above another if it is made at high pressure or temperature. DFT can also misrank two forms, as r²SCAN puts rutile above anatase, and hcp Co above bcc.", "The gap in r²SCAN is typically 20 to 30% too narrow, by our tests."], "caution": "Some of these results are doubtful; see the notes after them.", "structure": {"cell": {"a": 3.61}, "sites": [["B", "4a", 0, 0, 0], ["N", "4c", 0.25, 0.25, 0.25]], "relaxed_in": "r²SCAN", "starting_structure": "a measured one from the Crystallography Open Database"}, "values": {"net_doping_per_cm3": [1e+18, 1e+19, 1e+20, 1e+21], "seebeck_coefficient_microvolt_per_K": {"300 K": [588, 391, 202, 60], "600 K": [677, 479, 284, 112], "900 K": [729, 531, 334, 151]}, "seebeck_coefficient_with_scattering_by_density_of_states_microvolt_per_K": {"300 K": [528, 333, 158, 41], "600 K": [629, 431, 240, 82], "900 K": [683, 485, 290, 116]}, "conductivity_over_relaxation_time_1e18_per_ohm_m_s": {"300 K": [0.042, 0.42, 4.2, 42], "600 K": [0.042, 0.42, 4.2, 41], "900 K": [0.042, 0.42, 4.2, 41]}, "fermi_level_below_the_valence_band_top_eV": {"300 K": [-0.11, -0.05, 0.03, 0.18], "600 K": [-0.27, -0.15, -0.02, 0.17], "900 K": [-0.46, -0.28, -0.09, 0.14]}, "conductivity_mass_in_electron_masses": {"300 K": [0.67, 0.67, 0.67, 0.67], "600 K": [0.67, 0.67, 0.67, 0.68], "900 K": [0.68, 0.68, 0.68, 0.69]}, "seebeck_mass_in_electron_masses": {"300 K": [2.1, 2.1, 2.1, 2.1], "600 K": [2.1, 2.1, 2.1, 2.1], "900 K": [2.1, 2.1, 2.1, 2.1]}, "highest_power_factor_over_relaxation_time_1e10_W_per_m_K2_s": {"300 K": 19, "600 K": 53, "900 K": 94}, "doping_at_that_power_factor_per_cm3": {"300 K": 3e+20, "600 K": 7e+20, "900 K": 1e+21}, "seebeck_coefficient_at_that_power_factor_microvolt_per_K": {"300 K": 135, "600 K": 136, "900 K": 151}, "gap_of_these_bands_eV": 5.79}, "ground_state": {"method": "r²SCAN", "program": "dft", "energy_above_hull_meV_per_atom": 59, "magnetic_order": "none"}, "notes_on_the_results": {"notes": ["The bands are r²SCAN's, corrected by a fit to HSE06's own levels at 70 k-points. Near the edges the fit misses a point that is left out of it by about 1 meV, on average.", "The bands have a gap of 5.79 eV, against a gap of 5.00 eV in r²SCAN with spin–orbit coupling.", "Within 0.3 eV of their top, the valence bands have maxima at Γ (one valley, shared by 2 bands) and at Γ (one valley, 0.02 eV lower).", "The highest power factor is sought among the dopings of 10¹⁷ to 10²¹ per cm³ that give the coefficient the carriers' own sign, and leave the Fermi level within 0.5 eV of the gap. At 900 K it is still rising at one of those limits.", "The remaining notes are on the crystal's structure and ground state.", "The crystal lies 59 meV per atom above another structure of this formula, a measured one (COD 9008997) in space group P6_3/mmc, whose strongest bonds, judged by their lengths, form layers."]}, "run_times": {"this_property": ["r²SCAN+SOC single point with band energies, 4 runs (2 atoms, 9×9×9 k-mesh): from 2 s (bands at 84 k-points) to 4 s (bands at 120 k-points) on 4 vCPUs, summing to 11 s.", "Gaussian-process model of a hybrid's correction to the bands, 3 runs: 1 s each on 4 vCPUs (AMD EPYC), summing to 3 s.", "HSE06+SOC single point with band energies, 2 runs (2 atoms, 432 k-points, light settings): 44 s (bands at 20 k-points) and 48 s (bands at 28 k-points) on 16 vCPUs (AMD EPYC).", "BoltzTraP2, band interpolation and Boltzmann transport (2 atoms, 8 bands, 261 irreducible k-points): 16 s on 4 vCPUs (AMD EPYC).", "BoltzTraP2, band interpolation and search for valleys (2 atoms, 8 bands, 261 irreducible k-points): 14 s on 4 vCPUs (AMD EPYC).", "Together these used 27 vCPU-minutes."]}}